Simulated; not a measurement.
{"formula": "CsAuF6", "space_group": "R-3", "property": "shifts of the vibrations at Γ with pressure", "method": {"name": "harmonic modes at Γ, from force constants by perturbation theory in r²SCAN, in cells with 2% less and more volume, with the shape and atoms relaxed", "program": "The DFT code, with our own scripts for the modes and their slopes", "known_error": "In our tests on 14 insulators without moments, half of 62 measured slopes, all under 10 cm⁻¹ per GPa, were met within 0.4, and nine in ten within 1.1."}, "notes": ["A Grüneisen parameter is −d ln ν/d ln V, and a slope is that times the frequency over the bulk modulus, both at zero pressure and 0 K.", "In our tests, two codes' Grüneisen parameters differed by up to 0.15 for lines above 170 cm⁻¹, and mostly by up to 0.4 for those from 90 to 150, and none under 90 was compared. For a line near 90 cm⁻¹ that pressure softens fast, they were −5.9 and −4.4.", "Polar modes are taken at their transverse frequencies.", "The values leave out spin–orbit coupling.", "The remaining notes are on the crystal's structure and ground state.", "In our tests on compounds of Rh, Ir, Pd, Pt or Au with oxygen or a halogen, the gap in r²SCAN was typically 30 to 50% narrower than HSE06's, which may itself be too wide.", "With spin–orbit coupling a gap in r²SCAN is usually too narrow, so it needn't be nearer the real one than the gap without."], "values": {"highest_mode_slope_cm-1_per_GPa": 3.3, "highest_mode_gruneisen_parameter": 0.08, "least_gruneisen_parameter_of_modes_from_50_cm-1": 0.08, "modes": [{"frequency_cm-1": 65, "symmetry": "Eu", "allowed_in": "infrared", "gruneisen_parameter": 3.0, "slope_cm-1_per_GPa": 13.1, "kinetic_energy_and_motion": "Cs 70%, Au 19%"}, {"frequency_cm-1": 70, "symmetry": "Au", "allowed_in": "infrared", "gruneisen_parameter": 2.6, "slope_cm-1_per_GPa": 12.0, "kinetic_energy_and_motion": "Cs 70%, Au 19%"}, {"frequency_cm-1": 76, "symmetry": "Ag", "allowed_in": "Raman", "gruneisen_parameter": 4.8, "slope_cm-1_per_GPa": 24.1, "kinetic_energy_and_motion": "F 100%; turns AuF₆ groups"}, {"frequency_cm-1": 77, "symmetry": "Eg", "allowed_in": "Raman", "gruneisen_parameter": 3.1, "slope_cm-1_per_GPa": 16.2, "kinetic_energy_and_motion": "F 100%; turns AuF₆ groups"}, {"frequency_cm-1": 205, "symmetry": "Ag", "allowed_in": "Raman", "gruneisen_parameter": 0.24, "slope_cm-1_per_GPa": 3.2, "kinetic_energy_and_motion": "F 100%; bends AuF₆ groups"}, {"frequency_cm-1": 211, "symmetry": "Eg", "allowed_in": "Raman", "gruneisen_parameter": 0.55, "slope_cm-1_per_GPa": 7.8, "kinetic_energy_and_motion": "F 100%; bends AuF₆ groups"}, {"frequency_cm-1": 228, "symmetry": "Au", "allowed_in": "infrared", "gruneisen_parameter": 0.16, "slope_cm-1_per_GPa": 2.4, "kinetic_energy_and_motion": "F 100%; bends AuF₆ groups"}, {"frequency_cm-1": 239, "symmetry": "Eu", "allowed_in": "infrared", "gruneisen_parameter": 0.22, "slope_cm-1_per_GPa": 3.5, "kinetic_energy_and_motion": "F 99%; bends AuF₆ groups"}, {"frequency_cm-1": 265, "symmetry": "Eu", "allowed_in": "infrared", "gruneisen_parameter": 0.1, "slope_cm-1_per_GPa": 1.7, "kinetic_energy_and_motion": "F 82%, Au 18%; bends AuF₆ groups"}, {"frequency_cm-1": 279, "symmetry": "Au", "allowed_in": "infrared", "gruneisen_parameter": 0.14, "slope_cm-1_per_GPa": 2.6, "kinetic_energy_and_motion": "F 82%, Au 18%; bends AuF₆ groups"}, {"frequency_cm-1": 590, "symmetry": "Eg", "allowed_in": "Raman", "gruneisen_parameter": 0.11, "slope_cm-1_per_GPa": 4.2, "kinetic_energy_and_motion": "F 100%; stretches Au–F antisymmetrically"}, {"frequency_cm-1": 595, "symmetry": "Ag", "allowed_in": "Raman", "gruneisen_parameter": 0.09, "slope_cm-1_per_GPa": 3.7, "kinetic_energy_and_motion": "F 100%; stretches Au–F symmetrically"}, {"frequency_cm-1": 622, "symmetry": "Au", "allowed_in": "infrared", "gruneisen_parameter": 0.08, "slope_cm-1_per_GPa": 3.4, "kinetic_energy_and_motion": "F 81%, Au 19%; stretches Au–F antisymmetrically"}, {"frequency_cm-1": 623, "symmetry": "Eu", "allowed_in": "infrared", "gruneisen_parameter": 0.08, "slope_cm-1_per_GPa": 3.3, "kinetic_energy_and_motion": "F 82%, Au 18%; stretches Au–F antisymmetrically"}], "bulk_modulus_GPa": 15, "percent_change_of_axes_for_1_percent_of_volume": {"a": 0.34, "c": 0.33}}, "structure": {"cell": {"a": 7.864, "c": 7.968}, "sites": [["Cs", "3a", 0, 0, 0], ["Au", "3b", 0, 0, 0.5], ["F", "18f", 0.0496, 0.2165, 0.6411]], "relaxed_in": "r²SCAN", "starting_structure": "a calculated one from the Materials Cloud three-dimensional crystals database, as copied in the data set Massive Atomic Diversity"}, "ground_state": {"method": "r²SCAN", "program": "dft", "energy_above_hull_meV_per_atom": 0, "magnetic_order": "none"}, "notes_on_the_results": {"notes": ["A separate calculation of its harmonic spectrum, by frozen waves, found no imaginary mode at its own wavevectors."]}, "run_times": {"this_property": ["r²SCAN relaxation in a fixed cell, 5 runs (8 atoms, 275 k-points): from 7 s (1 step) to 9 s (4 steps) on 16 vCPUs (AMD EPYC), summing to 38 s.", "r²SCAN DFPT Γ-point phonons with their ground state, 3 runs (8 atoms, 5×5×5 k-mesh): 13 to 21 s each on 16 vCPUs (Intel Xeon), summing to 54 s.", "Together these used 25 vCPU-minutes."]}}